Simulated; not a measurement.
{"formula": "Ba4Zn3", "space_group": "I4/mmm", "property": "optical response and colour of a metal", "method": {"name": "r²SCAN+rVV10", "program": "dft", "known_error": "In our tests on 21 metals, its reflectance near 633 nm missed the measured one by 4 percentage points in the median, but by 19 to 28 in copper, TiN and AuAl₂, and in an earlier test by 38 in VN."}, "notes": ["The spectrum is that of independent particles, without local fields or spin–orbit coupling. The free electrons' damping isn't calculated, but taken as 0.1 eV. The transitions between bands are smeared by 0.1 eV, and their lifetimes, which would smooth peaks and dips, are left out.", "A reflectance is a flat surface's at normal incidence, and the colour is that of its mirror reflection in daylight. They and ε are means over polarisations. The film is free-standing and has that mean ε, and the sunlight is AM1.5G. The sphere is far smaller than the wavelength, and a value for a range is a mean over photon energy. The dip is the lowest clear local minimum from 390 to 750 nm, and its place is only rough.", "Local fields would change ε most for light polarised perpendicular to its layers.", "The lowest plasmon is taken as the first energy at which ε₁ rises through zero with an ε₂ under 2, or under 5 if that zero is sharp. The strongest peak of energy loss can lie far higher."], "caution": "The crystal's structure or ground state is in some doubt; see the notes after the results.", "structure": {"cell": {"a": 4.09, "c": 32.38}, "sites": [["Ba", "4e", 0, 0, 0.1743], ["Ba", "4e", 0, 0, 0.4415], ["Zn", "2a", 0, 0, 0], ["Zn", "4e", 0, 0, 0.2727]], "relaxed_in": "r²SCAN+rVV10", "starting_structure": "a calculated one from the Alexandria database"}, "values": {"unscreened_plasma_energy_of_free_electrons_eV": 2.72, "least_unscreened_plasma_energy_over_polarisations_eV": 1.94, "polarisation_of_plasmon_and_onset": "across c", "lowest_plasmon_eV": 7.35, "interband_onset_eV": null, "reflectance_percent": {"450 nm": 54, "550 nm": 52, "633 nm": 54, "650 nm": 55}, "permittivity_at_633_nm": {"ε1": -4.5, "ε2": 12}, "dip_in_reflectance": {"wavelength_nm": 550, "reflectance_percent": 52}, "interband_ε2": {"0.5 eV": 53, "0.75 eV": 39, "1 eV": 29, "1.25 eV": 22, "1.5 eV": 17, "2 eV": 11, "3 eV": 5.6, "5 eV": 2.6}, "plasmonic_quality_−ε1/ε2_at_633_nm": 0.39, "colour_CIELAB": {"L*": 78, "a*": 1, "b*": -2, "C*": 2}, "sunlight_absorbed_by_an_opaque_piece_percent": 41, "daylight_through_a_10_nm_film_percent": 37, "width_of_hyperbolic_range_eV": 0.0, "absorption_of_a_small_sphere_in_water_um2_per_um3": {"400 to 700 nm": 31, "700 to 1350 nm": 7.2}, "mean_interband_ε2_from_800_to_2500_nm": 30}, "ground_state": {"method": "r²SCAN+rVV10", "program": "dft", "energy_above_hull_meV_per_atom": 93, "magnetic_order": "none"}, "notes_on_the_results": {"notes": ["The free electrons' plasma energy is 2.72 eV (3.0 across c and 1.9 along c). The plasmon is given for light polarised across c, where the crystal conducts best. With the transitions between bands, the lowest plasmon lies at 7.35 eV, where that polarisation's ε₁ rises through zero and ε₂, with the free electrons' part, is 0.74. By axis, the lowest plasmons are: 7.35 eV across c and 7.47 eV (a zero at 0.49 eV is too damped) along c.", "For light polarised across c, the ε₂ of the transitions between bands is already over 1 at 0.3 eV, the lowest energy that is looked at, so no onset is given. A clear window, in which it stays under 1 just above the plasmon, is looked for only where the plasmon lies under 5 eV.", "Between 0.5 and 5 eV, a small sphere of it in water absorbs with its most prominent peak at 4.96 eV, where its cross-section for each volume is 152 μm² per μm³ and ε is −2.2 + 2.3i for the polarisation that absorbs most. The sphere's plasmon needs ε₁ near −3.5 and a small ε₂.", "From 7.57 eV to 7.90 eV, ε₁ is negative for one polarisation and positive for another, and that is the widest of several such stretches. But to count as hyperbolic it has to be larger in size than ε₂ in both, and no such range is 0.05 eV wide. Within that stretch it comes nearest at 7.80 eV, where ε is 0.12 + 0.85i across c and −0.05 + 0.93i along c.", "The remaining notes are on the crystal's structure and ground state.", "Another structure of this formula, one from Alexandria in space group R-3m, lies 33 meV per atom below the crystal."]}, "run_times": {"this_property": ["r²SCAN+rVV10 single point with independent-particle optics (7 atoms, 256 k-points, 128-point k-mesh for the optics, 132 bands, k·p interpolation between the k-points): 2.0 min on 4 vCPUs (Intel Xeon)."]}}